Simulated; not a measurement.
{"property": "core-level binding energies and their shifts (XPS)", "surface": "hydroxylated α-Al₂O₃(0001), with 15.3 bridging OH per nm²", "species": "PF5 (phosphorus pentafluoride), adsorbed whole. Its P is bonded to 1 O of the surface. It accepts 6 hydrogen bonds. Within the slab 1 Al–O bond opened.", "structure_from": "r²SCAN+rVV10 in our DFT code relaxed it, after a search with a learned potential. It's the lowest structure found in which the adsorbate stays whole, but the search also met a lower product of a reaction. In that functional it lies at -1.27 eV from the clean slab and the free adsorbate.", "series": ["Core levels after adsorption of fluorinating gases on hydroxylated α-Al₂O₃(0001), with 15.3 bridging OH per nm², changing the gas", "Core levels after adsorption of compounds of P on hydroxylated α-Al₂O₃(0001), with 15.3 bridging OH per nm², changing the ligands", "Core levels after adsorption of the compounds MF5 on hydroxylated α-Al₂O₃(0001), with 15.3 bridging OH per nm², changing the central atom M", "Core levels after adsorption of PF5 on the metals, nitrides and oxides that meet in selective deposition, changing the surface"], "slab": "The slab was cut from the bulk crystal, with 4 Al–O₃–Al layers, of which the lowest is held. Each outer Al was replaced by three H. Its back is bare and relaxed. Here its cell has 49 Al, 84 O, 21 H, P and 5 F in all, on 1.37 nm², which makes 0.73 of the added species per nm².", "definition": "A binding energy is the energy that takes one electron out of that atom's core shell, with the other electrons relaxed and the nuclei held, as in the main line of an X-ray photoelectron spectrum (XPS). It counts from the clean face's vacuum level, with the substrate's own lines held where they are on the clean face, as spectra are aligned in practice. A measured spectrum counts from the sample's Fermi level, and so lies several eV lower, so it's the distances between the lines here, the substrate's included, that compare with one. A shift is this line less the other, so that a positive one is a higher binding energy. Its initial-state part is the change in the depth of the shell's Kohn–Sham level without a hole, and its final-state part is the rest, which is negative where the hole is better screened. Satellites, multiplets and vibrations are left out.", "method": "Plane-wave PAW DFT in VASP 6.6.1, in r²SCAN, HSE06 and PBEsol, all on that one structure, with a cutoff of 450 eV, real-space projectors, Gaussian smearing of 0.05 eV, the Γ point, and the Coulomb kernel cut off across the vacuum. The PAW files are Al_GW, O, H, P_GW and F. Each energy is the difference of two self-consistent total energies, with and without the hole (ΔSCF). The hole is spherical and has no spin, and the rest of the core is frozen. The runs have no spin. The electron leaves the slab. Our own classical correction turns the thin slab, with a hole in every cell, into a thick solid with one hole. It treats the hole as a charge in a layered dielectric (after Komsa and Pasquarello, Phys. Rev. Lett. 110, 095505, 2013), whose permittivity is the slab's own answer to a field in r²SCAN. With a hole the bands' fillings are held, with few or no empty bands, so VASP's warnings of too few bands and of their order are expected. The energy is minimised until a step gains under 3 meV, or for at most 16 steps (twice, if those still gain over 30), in PBEsol from the ground state's orbitals, and then in each other functional from the last one's. That aims at the state which grows out of the ground state, though where the hole pulls an empty level down, electrons can drift into it. Charges are Bader's, from critic2, and count the hole's own. They're only a rough guide to a shift, since a hole makes its atom's basin swell, and the border between two atoms of one element moves easily. So a species' gain of Bader electrons overstates what the hole draws from the slab, most of all where its atom is bonded to the surface. A bond here is a distance within about 0.4 Å of the sum of two covalent radii.", "scale": "The calculation gives only differences, so each functional is made to match one measured line of each element, which no shift depends on: P 2p3/2 at 137.04 eV in PH3 gas (our estimate from the 136.87 eV of Perry et al., 1974, on a later calibration); F 1s at 694.31 eV in HF gas (as given by Beach, 1985); O 1s at 539.9 eV in H2O gas (as given by Ozaki et al., 2016); Al 2p3/2 at 72.7 eV from the Fermi level in aluminium (as given by Preobrajenski et al., 2021), with HSE06 made to match r²SCAN on AlCl3 gas instead. ", "known_errors": "Our lab check was on OH, water and small molecules on oxides, half of them on TiO₂. r²SCAN missed 14 measured shifts between two lines of one element in one sample by 0.30 eV on average, or 11% of their mean size (HSE06 by 0.31 eV and PBEsol by 0.29 eV), and by 1.1 at most, and had the right sign in 14 of the 14 of 0.2 eV or more. It missed 4 distances between lines of unlike elements by 0.34 eV on average, or 0.16% (HSE06 by 0.26 eV and PBEsol by 0.53 eV), and by 0.5 at most. That met our own marks. It had no case like this one, with such a species on this sort of substrate, so these values' errors may be larger. The scale of Al is set in a metallic crystal, and carries over to other materials less well. On such scales r²SCAN's binding energies of gases were off from measurements by -0.1 to +0.1 eV for Sn, -1.2 to -0.3 eV for Ti, -1.1 to -0.3 eV for Cr, +0.3 to +0.4 eV for Fe and +0.2 to +0.9 eV for Co (at most 0.3%), and no other element was tested. A distance between such a line and another element's has that error too, and shifts between like compounds should be surer. On the molecules by which we chose the PAW files, r²SCAN's shifts differed on average from those of all-electron PySCF, whose whole core relaxes, by 0.25 eV for P (7%; 6 molecules; 0.10 eV in the final-state part alone), 0.03 eV for F (3%; 8 molecules; 0.01 eV in the final-state part alone), 0.03 eV for O (2%; 8 molecules; 0.05 eV in the final-state part alone) and 0.15 eV for Al (6%; 6 molecules; 0.09 eV in the final-state part alone). In tests on a few insulators and semiconductors, a line moved by 0.03 eV on average and 0.16 at most with the holes twice as far apart, at the same coverage (21 holes, in PBEsol); by 0.03 eV on average and 0.10 at most with a thicker slab (9 holes, in PBEsol); by 0.01 eV on average and 0.08 at most with a finer k-mesh (15 holes, in PBEsol); by 0.03 eV on average and 0.13 at most with a cutoff of 600 eV and exact projectors (9 holes, in r²SCAN). Between our thin slabs of one compound, the distance of the substrate's own lines from each other varies by up to about 0.4 eV (0.7 in SrTiO₃). No shift of a surface species from a free molecule was checked against measurements, and such a one also has the error of the face's vacuum level. The lines are for this coverage, and include the field of the species in the other cells. In three PBEsol tests outside metals, a quarter of the coverage moved a line by 0.14 to 0.37 eV, or 14 to 27% of the species' change to the vacuum level. A line also depends on its structure: bonds 0.02 Å shorter moved one molecule's Hf 4f by 0.22 eV.", "substrate": {"about": "Its own lines are of a hole on one atom near the clean slab's middle, which is only 4 Å under its outermost atoms, moved by their initial-state shifts to the mean of that element's atoms there.", "binding_energy_eV": {"Al 2p3/2": {"r²SCAN": 77.52, "HSE06": 77.42, "PBEsol": 77.28}, "O 1s": {"r²SCAN": 534.24, "HSE06": 534.16, "PBEsol": 534.34}}, "standard_deviation_of_those_atoms'_levels_in_r²SCAN_eV": {"Al": 0.13, "O": 0.04}, "electronic_permittivity_in_the_slab's_middle_in_r²SCAN": 3.1, "change_of_the_vacuum_level_from_the_clean_face's_in_r²SCAN_eV": 1.26}, "lines": [{"line": "P 2p3/2", "atom": "P1", "which_is": "P in PF5, bonded to 5 F, and to O of the surface", "atoms_like_it_with_itself": 1, "bond_lengths_ang": {"F": [1.58, 1.6, 1.61, 1.62, 1.63], "surface O": [1.78]}, "height_over_the_clean_face's_outermost_heavy_atom_ang": 2.3, "binding_energy_eV": {"r²SCAN": 140.75, "HSE06": 140.88, "PBEsol": 140.3}, "shifts": [{"from": "free PF5's P bonded to 5 F", "eV": {"r²SCAN": -3.75, "HSE06": -3.8, "PBEsol": -3.72}, "initial-state_part_in_r²SCAN_eV": -2.15, "final-state_part_in_r²SCAN_eV": -1.6}], "in_r²SCAN": {"bader_charge_without_and_with_the_hole_e": [3.87, 3.58], "species'_gain_of_bader_electrons_with_the_hole": 0.4, "correction_for_the_hole's_images_already_included_eV": 2.49}}, {"line": "F 1s", "atom": "F2", "which_is": "F in PF5, bonded to P", "atoms_like_it_with_itself": 1, "bond_lengths_ang": {"P": [1.58]}, "height_over_the_clean_face's_outermost_heavy_atom_ang": 3.9, "binding_energy_eV": {"r²SCAN": 690.89, "HSE06": 690.82, "PBEsol": 690.85}, "shifts": [{"from": "free PF5's F bonded to P (the mean of 5 such atoms, at 694.83 eV in r²SCAN, which lie from 694.15 to 695.28)", "eV": {"r²SCAN": -3.94, "HSE06": -4.0, "PBEsol": -3.9}, "initial-state_part_in_r²SCAN_eV": -3.01, "final-state_part_in_r²SCAN_eV": -0.93}], "in_r²SCAN": {"bader_charge_without_and_with_the_hole_e": [-0.79, 0.01], "species'_gain_of_bader_electrons_with_the_hole": 0.11, "correction_for_the_hole's_images_already_included_eV": 2.69}}, {"line": "F 1s", "atom": "F3", "which_is": "F in PF5, bonded to P", "atoms_like_it_with_itself": 4, "bond_lengths_ang": {"P": [1.62]}, "hydrogen_bonds": ["accepted from O, 2.16 Å from the H", "accepted from O, 1.95 Å from the H"], "height_over_the_clean_face's_outermost_heavy_atom_ang": 2.3, "binding_energy_eV": {"r²SCAN": 690.89, "HSE06": 690.8, "PBEsol": 690.84}, "shifts": [{"from": "free PF5's F bonded to P (the mean of 5 such atoms, at 694.83 eV in r²SCAN, which lie from 694.15 to 695.28)", "eV": {"r²SCAN": -3.94, "HSE06": -4.02, "PBEsol": -3.92}, "initial-state_part_in_r²SCAN_eV": -2.51, "final-state_part_in_r²SCAN_eV": -1.43}], "in_r²SCAN": {"bader_charge_without_and_with_the_hole_e": [-0.81, -0.02], "species'_gain_of_bader_electrons_with_the_hole": 0.14, "range_of_the_like_atoms'_initial-state_shifts_from_this_one_eV": [-0.03, 0.14], "correction_for_the_hole's_images_already_included_eV": 2.49}}, {"line": "O 1s", "atom": "O4", "which_is": "surface O bonded to H and Al, and to P of the species", "atoms_like_it_with_itself": 1, "bond_lengths_ang": {"H": [1.0], "Al": [2.02], "species P": [1.78]}, "hydrogen_bonds": ["donated to O, 1.78 Å from the H", "donated to O, 2.26 Å from the H"], "height_over_the_clean_face's_outermost_heavy_atom_ang": 0.5, "binding_energy_eV": {"r²SCAN": 536.99, "HSE06": 536.95, "PBEsol": 536.91}, "shifts": [{"from": "the substrate's own line", "eV": {"r²SCAN": 2.75, "HSE06": 2.79, "PBEsol": 2.57}, "initial-state_part_in_r²SCAN_eV": 2.19, "final-state_part_in_r²SCAN_eV": 0.56}], "in_r²SCAN": {"bader_charge_without_and_with_the_hole_e": [-1.47, -0.94], "correction_for_the_hole's_images_already_included_eV": 2.29}}, {"line": "Al 2p3/2", "atom": "Al5", "which_is": "surface Al bonded to 5 O", "atoms_like_it_with_itself": 1, "bond_lengths_ang": {"O": [1.79, 1.85, 1.85, 1.87, 1.9]}, "height_over_the_clean_face's_outermost_heavy_atom_ang": -1.4, "binding_energy_eV": {"r²SCAN": 78.07, "HSE06": 77.99, "PBEsol": 77.83}, "shifts": [{"from": "the substrate's own line", "eV": {"r²SCAN": 0.55, "HSE06": 0.58, "PBEsol": 0.55}, "initial-state_part_in_r²SCAN_eV": 0.34, "final-state_part_in_r²SCAN_eV": 0.21}], "in_r²SCAN": {"bader_charge_without_and_with_the_hole_e": [2.5, 2.96], "correction_for_the_hole's_images_already_included_eV": 2.09}}], "agreement_of_the_functionals": {"shifts_whose_sign_they_agree_on": 5, "shifts_whose_sign_they_disagree_on": 0, "their_mean_span": "0.11 eV, or 4% of the shifts' mean size"}, "clean_face's_top_atoms'_binding_energies_in_r²SCAN_eV": ["O bonded to H and 2 Al, 0.0 Å deep: 535.89", "Al bonded to 6 O, 0.9 Å deep: 77.47", "Al bonded to 6 O, 1.2 Å deep: 77.80", "O bonded to 4 Al, 2.2 Å deep: 534.48"], "structure": {"about": "In Å, with z along the outward normal. The atoms with lines are numbered, and the rest of the species and the slab's nearest atoms follow.", "cell_ang": [[12.576, 0.0, 0.0], [-6.288, 10.891, 0.0], [0.0, 0.0, 21.0]], "atoms": ["P1 0.00 0.00 0.00", "F2 -0.05 0.03 1.58", "F3 1.53 -0.54 0.02", "O4 0.04 0.01 -1.78", "Al5 -1.74 0.69 -3.64", "F -1.54 0.55 -0.06", "F -0.54 -1.51 -0.02", "F 0.54 1.52 -0.03", "H 0.83 0.55 -2.03", "O -3.27 1.11 -4.48", "O -0.47 1.77 -4.45", "O -1.21 -0.91 -4.38", "O -1.83 2.06 -2.36", "H -1.66 1.83 -1.44", "H -2.63 -0.05 -1.47", "H -0.79 -2.73 -1.43", "O -2.78 -0.30 -2.38", "H 1.89 -1.77 -1.44", "H 0.98 2.78 -1.45", "Al 0.17 -1.47 -3.16", "H 2.89 0.31 -1.42", "O -1.01 -2.55 -2.35", "O 1.72 -1.95 -2.37", "O 2.59 0.57 -2.30", "O 0.81 2.79 -2.39", "Al -4.37 0.13 -3.18", "Al -0.74 3.24 -3.18", "O 1.25 -0.45 -4.37", "H -4.03 2.30 -2.27", "O -2.13 3.70 -4.44", "Al -3.46 2.75 -5.31", "O -4.06 -1.30 -4.44"]}, "run_times": ["the ground state of a slab in VASP, in PBEsol and then r²SCAN and then HSE06, with its answer to a field (160 atoms): 1,611 s on 16 vCPUs (AMD EPYC).", "a core hole of a slab in VASP, in PBEsol and then r²SCAN and then HSE06, 5 runs (160 atoms): 904 to 1,564 s each on 16 vCPUs (AMD EPYC, Intel Xeon)."]}